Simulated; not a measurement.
{"formula": "TiF4", "space_group": "P2_1/c", "property": "electric field gradients and quadrupole couplings", "method": {"name": "r²SCAN+rVV10", "program": "dft", "known_error": "In our tests on 74 crystals, 83 quadrupole couplings of various elements lay typically 10% from the measured ones, and within 25% four times in five, though small ones can be far off."}, "notes": ["The gradients are for atoms at rest. Vzz is the tensor's principal value of largest size. A coupling is the size of eQVzz/h, for the isotope's tabulated quadrupole moment Q (Stone, IAEA, INDC(NDS)-0833, 2021). A site's number counts its element's sites in the structure's order.", "The remaining notes are on the crystal's structure and ground state.", "The gap of a halide in r²SCAN+rVV10 is typically 25 to 35% too narrow, by our tests."], "caution": "Some of these results are doubtful; see the notes after them.", "values": {"sites": {"Ti": {"Vzz_1e21_V_per_m2": -2.42, "asymmetry": 0.4, "Vzz_axis": "at 53° to its shortest bond (to F)", "isotope": "49Ti", "quadrupole_coupling_size_MHz": 14.4, "highest_NQR_line_MHz": 3.04}, "F1": {"Vzz_1e21_V_per_m2": 9.6, "asymmetry": 0.01}, "F2": {"Vzz_1e21_V_per_m2": 5.59, "asymmetry": 0.98}, "F3": {"Vzz_1e21_V_per_m2": 4.22, "asymmetry": 0.26}, "F4": {"Vzz_1e21_V_per_m2": 4.23, "asymmetry": 0.53}}}, "structure": {"cell": {"a": 4.987, "b": 5.425, "c": 9.151, "beta": 97.23}, "sites": [["Ti", "4e", 0.1614, 0.1527, 0.1311], ["F", "4e", 0.0045, 0.6297, 0.7485], ["F", "4e", 0.206, 0.6076, 0.4935], ["F", "4e", 0.2504, 0.1228, 0.5106], ["F", "4e", 0.4709, 0.1029, 0.2383]], "relaxed_in": "r²SCAN+rVV10", "starting_structure": "a guess, made by putting other elements into another crystal's structure, and relaxing or resizing it with learned potentials"}, "ground_state": {"method": "r²SCAN+rVV10", "program": "dft", "energy_above_hull_meV_per_atom": 10, "magnetic_order": "none"}, "notes_on_the_results": {"notes": ["Where the asymmetry is near 1, Vzz's sign and axis say little.", "The remaining notes are on the crystal's structure and ground state.", "The crystal lies 10 meV per atom above another structure of this formula, one from our own calculations in space group P-42_1m."]}, "run_times": {"this_property": ["r²SCAN+rVV10 single point with electric field gradients (20 atoms, 168 k-points): 11 s on 16 vCPUs (AMD EPYC)."]}}